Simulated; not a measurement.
{"formula": "Ba6CaMg", "space_group": "I4/mmm", "property": "magnetic moments under pressure", "method": {"name": "r²SCAN, from cells of slightly less and more volume with the shape and atoms relaxed, at 0 K", "program": "dft", "known_error": "In our tests of r²SCAN on three strongly magnetic metals, the net moment's fall with pressure was within 12% of the measured one in two of them, but three times too small in YFe₂, and in 29 crystals whose d ln m/d ln V was 1 or more, another meta-GGA found no magnetic order in half, and typically differed by a factor of two in the rest."}, "caution": "Some of these results are doubtful; see the notes after them.", "structure": {"cell": {"a": 6.487, "c": 21.916}, "sites": [["Ba", "4e", 0, 0, 0.2472], ["Ba", "8g", 0, 0.5, 0.1022], ["Ca", "2a", 0, 0, 0], ["Mg", "2b", 0, 0, 0.5]], "relaxed_in": "r²SCAN", "starting_structure": "a calculated one from the Alexandria database"}, "values": {"log_moment_slope_with_log_volume": 0.12, "hydrostatic_bulk_modulus_GPa": 9.6}, "ground_state": {"method": "r²SCAN", "program": "dft", "energy_above_hull_meV_per_atom": 40, "magnetic_order": "antiferromagnetic"}, "notes_on_the_results": {"notes": ["With 2% less and more volume (steps of 0.02 in ln V), and the shape and atoms relaxed, in the same magnetic order, the pressure changes by +0.20 and −0.19 GPa, which is a bulk modulus of 9.6 GPa. Each 1% of volume changes a by 0.26% and c by 0.49%.", "The integral of the spin density's size, which is 0.48 μB per atom, changes by −0.26% when squeezed and by +0.24% when stretched, so d ln m/d ln V is 0.12.", "Its elastic constants didn't settle whether the structure is mechanically stable, and these results are for it with its symmetry kept.", "The remaining notes are on the crystal's structure and ground state.", "DFT often gives a metal weak moments that the real one lacks, so this one's may not be real.", "In its magnetic order, a distortion strains the crystal by up to 0.4%, which is averaged out in the structure that is given."]}, "run_times": {"this_property": ["r²SCAN relaxation in a fixed cell, 8 runs (16 atoms, 120 k-points, spin-polarised): from 59 s (1 step) to 2.2 min (2 steps) on 16 vCPUs, summing to 15 min."]}}